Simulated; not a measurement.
{"formula": "C16H11NO", "space_group": "P-1", "property": "refractive index and optical absorption", "method": {"name": "r²SCAN+rVV10 by independent particles, moved to HSE06's gap, without excitons, local fields, phonons or spin–orbit coupling", "program": "dft", "known_error": "In our tests on three crystals of molecules or rare-gas atoms the refractive index was 6 to 9% too high, partly because their relaxed cells are denser than the measured ones."}, "notes": ["Local fields, which are strong in a molecule or a molecular ion, would lower the index most along its bonds, and can halve the birefringence, though they hardly changed a carbonate's.", "The onsets rest on HSE06's gap, which is too narrow in such crystals, and leave out excitons, which lower a real edge and so take back much of that error, or reverse it. In our two tests, that gap lay 0.3 and 0.4 eV above the measured edge of absorption.", "Coordinates of k are in the reciprocal axes of the conventional cell.", "The remaining notes are on the crystal's structure and ground state.", "In a crystal of molecules, the gap in r²SCAN+rVV10 was typically 35 to 45% narrower than by G₀W₀ in our tests."], "structure": {"cell": {"a": 5.669, "b": 8.832, "c": 12.494, "alpha": 86.46, "beta": 79.1, "gamma": 77.16}, "sites": [["C", "2i", 0.0359, 0.0196, 0.2884], ["C", "2i", 0.0453, 0.0578, 0.794], ["C", "2i", 0.1258, 0.1231, 0.8575], ["C", "2i", 0.1804, 0.9371, 0.6169], ["C", "2i", 0.2101, 0.3121, 0.4472], ["C", "2i", 0.2176, 0.1946, 0.9274], ["C", "2i", 0.2385, 0.4655, 0.1227], ["C", "2i", 0.2573, 0.913, 0.3261], ["C", "2i", 0.2506, 0.3642, 0.5279], ["C", "2i", 0.2991, 0.2607, 0.9903], ["C", "2i", 0.3007, 0.4247, 0.6155], ["C", "2i", 0.3265, 0.5281, 0.2015], ["C", "2i", 0.3512, 0.481, 0.6926], ["C", "2i", 0.3852, 0.3349, 0.0665], ["C", "2i", 0.38, 0.7234, 0.9077], ["C", "2i", 0.439, 0.54, 0.7764], ["H", "2i", 0.0216, 0.7755, 0.7857], ["H", "2i", 0.0569, 0.515, 0.1053], ["H", "2i", 0.1224, 0.878, 0.5555], ["H", "2i", 0.1753, 0.2676, 0.3746], ["H", "2i", 0.2066, 0.8098, 0.3682], ["H", "2i", 0.2158, 0.6275, 0.247], ["H", "2i", 0.2409, 0.0404, 0.5798], ["H", "2i", 0.3243, 0.9757, 0.3824], ["H", "2i", 0.2603, 0.8236, 0.9498], ["H", "2i", 0.3345, 0.8588, 0.6455], ["H", "2i", 0.4046, 0.8781, 0.2568], ["O", "2i", 0.1165, 0.156, 0.2434], ["N", "2i", 0.2943, 0.6638, 0.8322]], "relaxed_in": "r²SCAN+rVV10", "starting_structure": "a measured one from the Crystallography Open Database"}, "values": {"refractive_index_at_long_wavelengths": 1.99, "electronic_permittivity": 4.29, "refractive_index_at_589_nm": 2.18, "refractive_index_at_589_nm_by_polarisation": {"at 48° from b": 1.55, "at 44° from a": 1.69, "at 36° from c": 3.29}, "birefringence_at_long_wavelengths": 1.274, "birefringence_at_589_nm": 1.746, "abbe_number": 5.2, "onset_of_direct_absorption_at_1_per_μm_eV": 2.95, "onset_above_band_gap_eV": 0.08, "onset_of_direct_absorption_at_10_per_μm_eV": 3.04, "direct_absorption_at_589_nm_per_μm": 0, "efficiency_of_an_ideal_solar_cell_0.5_μm_thick_by_direct_absorption_percent": 5.2}, "ground_state": {"method": "r²SCAN+rVV10", "program": "dft", "energy_above_hull_meV_per_atom": 438, "magnetic_order": "none"}, "notes_on_the_results": {"notes": ["Every transition is moved up by 0.63 eV, which makes the least direct gap 2.90 eV, as in HSE06. The band gap in HSE06 is 2.87 eV, and without phonons nothing is absorbed between the two.", "The transition across r²SCAN+rVV10's least direct gap, at the zone-boundary point k = (0.5, 0, 0.5), is forbidden or nearly so: its Kane energy 2|p|²/m is under 0.01 eV. The first transition at that point whose mean Kane energy is 1 eV or more lies 0.23 eV higher.", "Some polarisation reaches 1 per μm at 2.92 eV, and each has done so by 3.74 eV. But they don't all reach it at once until 3.92 eV.", "Up to 10 eV, the mean ε₂, smoothed by 0.1 eV, has peaks of 16 at 3.3 eV, 1.0 at 4.3 eV, 9.2 at 5.4 eV and 0.98 at 8.6 eV.", "The mean indices, the absorption, its onsets and the efficiency are from n and k averaged over the three principal polarisations, whose permittivities are the eigenvalues of the complex tensor. The electronic permittivity is the mean of those eigenvalues in the static limit, and so needn't be the mean index squared.", "Sunlight (AM1.5G) offers 2.6 mA/cm² above the band gap of 2.87 eV, of which a film 500 nm thick on a mirror, with no reflection at its front, absorbs 2.2. With only the radiative loss of a perfect absorber with that gap, a film's efficiency would be 5.2%.", "The remaining notes are on the crystal's structure and ground state.", "Its volume ends 5% smaller than in the measured structure from which it began. The calculation leaves out thermal and zero-point expansion."]}, "run_times": {"this_property": ["HSE06 single point with band energies (58 atoms, 18 k-points, bands at 7 k-points): 60 s on 32 vCPUs (Intel Xeon).", "r²SCAN+rVV10 single point with independent-particle optics (58 atoms, 30 k-points, 229 bands, k·p interpolation between the k-points): 47 s on 16 vCPUs (Intel Xeon).", "r²SCAN+rVV10 single point with independent-particle optics (58 atoms, 30 k-points, 1 k-point for the optics, 76 empty bands): 36 s on 16 vCPUs (Intel Xeon).", "Together these used 54 vCPU-minutes."]}}